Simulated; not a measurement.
{"material": "amorphous B₀.₈Al₀.₂O₁.₅ on GaN", "family": "amorphous insulators on GaN and silicon carbide", "design": {"channel": "GaN", "host": "B", "guest": "Al", "share": 0.2, "nitrogen": 0}, "what": "one cell of amorphous B₀.₈Al₀.₂O₁.₅", "formula": "Al10B40O75", "method": "Quenched from the melt with the learned potential PET-MAD, which also gave the vibrations, and relaxed with its cell in r²SCAN (our DFT code). The gap with vibrations is from one snapshot, so its difference from the gap at rest is noisy. A gap is at Γ. It passes over one filled level for every 20 anions, and up to as many empty ones that are spread over fewer than ten atoms. The optical permittivity is from r²SCAN in VASP.", "check_against_measurements": {"summary": "Barriers for holes were compared with 18 photoemission values from three groups, mostly of simple oxides on GaN. A change of insulator within one group's values was 0.63 eV off, against 1.03 eV for predicting no change, but among the metal oxides alone it was hardly better than predicting no change. Barriers for electrons failed the same check (1.6 eV off, no better than no change), and oxynitrides, the interface's own dipole and the other properties are unchecked.", "properties": {"barrier for holes": {"bar": "missed, with an error in a change of 0.63 eV, where 0.5 was allowed and predicting no change gives 1.03", "least_change_taken_as_resolved": "0.65 eV"}}, "failed": {"barrier for electrons": "an error in a change of 1.63 eV, against a bar of 0.50 and 1.60 for predicting no change"}}, "known_limit": "Against 12 measured cases on GaN and SiC, ten of this method's conduction edges were within about 0.8 eV, as often high as low. MgO's was about 3 eV too low, and that of an oxide of Al and Ti 1.5 eV too high. So a change in the barrier for electrons between insulators was no better than predicting none.", "caveats": ["By our own rule, a cell is partly crystallised if its cations' strongest Bragg peak is over half a perfect crystal's. Glassy ones have 0.15 to 0.4 of it, and some lie between.", "The hybrid's gaps of these glasses can miss those of real films by about 2 eV either way. Silica's is 9.9 eV against a measured 8.9 (Afanas'ev and Stesmans, 2000), and MgO's barriers on GaN are 2.3 eV for holes and 0.1 for electrons, against a measured 1.2 and 2.8 (Supardan and colleagues, 2019)."], "quench_ps": 14.1, "partly_crystallised": false, "density_g_cm3": 1.815, "optical_permittivity_zz": 2.056, "gap_ev": {"r2scan": 5.912, "hse06": 6.995, "dielectric_dependent_pbe0": 10.139, "dielectric_dependent_pbe0_with_vibrations": 9.694}, "cations": {"Al": {"anions_around": 4.2, "median_bond_angstrom": 1.779}, "B": {"anions_around": 3.125, "median_bond_angstrom": 1.374}}, "largest_force_left_ev_angstrom": 0.048, "structure_from_learned_potential": {"lattice_angstrom": [[11.976, 0.0, 0.0], [0.0, 11.976, 0.0], [0.0, 0.0, 11.976]], "sites_fractional": [["B", 0.4998, 0.6125, 0.5328], ["O", 0.387, 0.9193, 0.9779], ["O", 0.6934, 0.9681, 0.3416], ["O", 0.8355, 0.6195, 0.1177], ["B", 0.4149, 0.6456, 0.9366], ["Al", 0.7016, 0.2948, 0.3805], ["O", 0.6429, 0.2474, 0.8795], ["B", 0.4273, 0.19, 0.6333], ["B", 0.3155, 0.3184, 0.3498], ["B", 0.6271, 0.0644, 0.3047], ["B", 0.716, 0.222, 0.7974], ["O", 0.9979, 0.06, 0.261], ["O", 0.7059, 0.2753, 0.6975], ["O", 0.1092, 0.4892, 0.8386], ["O", 0.9491, 0.3948, 0.7667], ["B", 0.1332, 0.0362, 0.4927], ["B", 0.1297, 0.1236, 0.032], ["O", 0.7445, 0.6585, 0.8653], ["B", 0.0955, 0.5254, 0.3908], ["B", 0.8525, 0.4312, 0.719], ["O", 0.4025, 0.7517, 0.8783], ["B", 0.967, 0.1237, 0.1719], ["O", 0.1137, 0.8185, 0.0797], ["O", 0.0114, 0.6818, 0.1813], ["O", 0.4374, 0.5303, 0.586], ["O", 0.038, 0.0003, 0.4444], ["O", 0.6831, 0.2988, 0.063], ["B", 0.4638, 0.8198, 0.5824], ["O", 0.0122, 0.4964, 0.4604], ["O", 0.3463, 0.2485, 0.4348], ["B", 0.3553, 0.5387, 0.6604], ["O", 0.6086, 0.9854, 0.7577], ["O", 0.0399, 0.3034, 0.2258], ["B", 0.7253, 0.3327, 0.6042], ["O", 0.4044, 0.8444, 0.6729], ["O", 0.1833, 0.7095, 0.8459], ["O", 0.4354, 0.4852, 0.1724], ["O", 0.9036, 0.9914, 0.8806], ["O", 0.6389, 0.0961, 0.1828], ["B", 0.8243, 0.0753, 0.8928], ["B", 0.0351, 0.8138, 0.0], ["O", 0.1538, 0.6246, 0.3961], ["O", 0.3286, 0.1406, 0.5949], ["B", 0.7517, 0.0529, 0.4264], ["B", 0.9469, 0.6823, 0.7148], ["B", 0.6166, 0.8844, 0.8048], ["B", 0.3272, 0.335, 0.7396], ["Al", 0.5249, 0.5067, 0.0631], ["Al", 0.2295, 0.5651, 0.8242], ["B", 0.2268, 0.6486, 0.3095], ["O", 0.5086, 0.0543, 0.298], ["O", 0.1448, 0.1907, 0.9387], ["O", 0.3279, 0.6017, 0.2923], ["O", 0.9416, 0.75, 0.0079], ["O", 0.822, 0.4157, 0.1522], ["O", 0.6792, 0.1457, 0.3829], ["Al", 0.8737, 0.46, 0.4669], ["O", 0.8275, 0.3995, 0.6054], ["O", 0.5978, 0.5786, 0.4899], ["B", 0.1372, 0.9532, 0.687], ["Al", 0.659, 0.8778, 0.4565], ["O", 0.6986, 0.745, 0.443], ["O", 0.5403, 0.3975, 0.9651], ["O", 0.3347, 0.138, 0.8992], ["O", 0.7863, 0.5687, 0.4404], ["Al", 0.7389, 0.1646, 0.0987], ["Al", 0.9002, 0.3259, 0.2372], ["O", 0.4481, 0.1032, 0.1059], ["B", 0.9271, 0.6813, 0.1026], ["B", 0.3773, 0.5004, 0.2653], ["O", 0.6765, 0.8038, 0.7468], ["O", 0.2478, 0.2882, 0.8034], ["O", 0.6567, 0.3393, 0.2534], ["O", 0.0193, 0.1249, 0.073], ["B", 0.752, 0.723, 0.7705], ["O", 0.5664, 0.8621, 0.9051], ["B", 0.0193, 0.4857, 0.7757], ["O", 0.1908, 0.8649, 0.7415], ["B", 0.0003, 0.9598, 0.8384], ["B", 0.7859, 0.5204, 0.0818], ["O", 0.0589, 0.8712, 0.8966], ["B", 0.5163, 0.0849, 0.1873], ["B", 0.1324, 0.3488, 0.2708], ["O", 0.371, 0.4156, 0.3435], ["O", 0.665, 0.3331, 0.5127], ["B", 0.696, 0.6323, 0.4568], ["O", 0.302, 0.6334, 0.698], ["Al", 0.595, 0.0215, 0.6202], ["Al", 0.3443, 0.0526, 0.017], ["O", 0.418, 0.2883, 0.6917], ["B", 0.9647, 0.046, 0.3695], ["O", 0.7965, 0.4938, 0.966], ["B", 0.6984, 0.3875, 0.1587], ["O", 0.1927, 0.1226, 0.4505], ["O", 0.505, 0.6352, 0.0001], ["O", 0.197, 0.7325, 0.2353], ["O", 0.5369, 0.9017, 0.5399], ["B", 0.1077, 0.7443, 0.169], ["O", 0.2101, 0.0599, 0.0753], ["O", 0.1316, 0.4578, 0.3049], ["B", 0.4557, 0.8515, 0.9264], ["O", 0.3378, 0.5659, 0.9196], ["O", 0.0192, 0.7667, 0.7343], ["O", 0.4622, 0.7203, 0.5266], ["O", 0.7712, 0.4892, 0.7706], ["B", 0.2453, 0.2023, 0.8812], ["O", 0.2281, 0.2883, 0.2809], ["O", 0.9805, 0.574, 0.7084], ["O", 0.5256, 0.1438, 0.6108], ["Al", 0.3112, 0.7707, 0.7572], ["O", 0.3083, 0.4507, 0.721], ["O", 0.7168, 0.0025, 0.5314], ["B", 0.6176, 0.319, 0.9645], ["O", 0.8377, 0.7103, 0.6959], ["O", 0.8629, 0.1879, 0.1814], ["O", 0.7991, 0.1434, 0.8044], ["O", 0.7755, 0.0806, 0.9922], ["B", 0.7718, 0.5478, 0.8712], ["O", 0.8467, 0.3426, 0.3749], ["B", 0.1123, 0.7881, 0.8012], ["B", 0.2893, 0.1689, 0.4926], ["O", 0.6654, 0.4989, 0.121], ["O", 0.0499, 0.001, 0.7443], ["O", 0.8632, 0.0745, 0.4092], ["O", 0.1707, 0.9791, 0.5851]]}, "structure_after_r2scan": {"lattice_angstrom": [[11.741, 0.349, 0.463], [0.349, 12.295, 0.256], [0.463, 0.256, 12.092]], "sites_fractional": [["B", 0.5441, 0.6187, 0.5763], ["O", 0.4274, 0.9164, 0.973], ["O", 0.7117, 0.9713, 0.3512], ["O", 0.8158, 0.6081, 0.1056], ["B", 0.3814, 0.6479, 0.9584], ["Al", 0.699, 0.2886, 0.3862], ["O", 0.6236, 0.2604, 0.8966], ["B", 0.4401, 0.1898, 0.6324], ["B", 0.2834, 0.3572, 0.3712], ["B", 0.6368, 0.0649, 0.3168], ["B", 0.6857, 0.2386, 0.8009], ["O", 0.0139, 0.0662, 0.2608], ["O", 0.6722, 0.3035, 0.7089], ["O", 0.1106, 0.4817, 0.8183], ["O", 0.9817, 0.4181, 0.6952], ["B", 0.1466, 0.057, 0.4975], ["B", 0.1459, 0.1044, 0.028], ["O", 0.7532, 0.632, 0.8478], ["B", 0.0763, 0.5217, 0.3619], ["B", 0.8678, 0.4244, 0.6952], ["O", 0.3742, 0.7531, 0.8962], ["B", 0.9761, 0.1184, 0.1685], ["O", 0.0601, 0.836, 0.066], ["O", 0.9729, 0.69, 0.1689], ["O", 0.4855, 0.5343, 0.629], ["O", 0.0597, 0.0221, 0.4445], ["O", 0.6712, 0.3009, 0.0749], ["B", 0.4796, 0.8163, 0.5996], ["O", 0.0195, 0.4625, 0.4431], ["O", 0.3245, 0.2928, 0.4558], ["B", 0.3861, 0.5392, 0.6903], ["O", 0.6201, 0.9554, 0.767], ["O", 0.0472, 0.306, 0.2081], ["B", 0.71, 0.3397, 0.608], ["O", 0.4072, 0.8395, 0.6862], ["O", 0.1612, 0.7073, 0.8381], ["O", 0.4167, 0.4864, 0.2035], ["O", 0.8705, 0.9926, 0.855], ["O", 0.651, 0.0967, 0.1943], ["B", 0.801, 0.0851, 0.8789], ["B", 0.9972, 0.8145, 0.9821], ["O", 0.1069, 0.6264, 0.3707], ["O", 0.3471, 0.1496, 0.5867], ["B", 0.7616, 0.0523, 0.4323], ["B", 0.9764, 0.6719, 0.6832], ["B", 0.6363, 0.8496, 0.7958], ["B", 0.3486, 0.3371, 0.7496], ["Al", 0.5032, 0.5101, 0.0857], ["Al", 0.2218, 0.5653, 0.8318], ["B", 0.1801, 0.6709, 0.2891], ["O", 0.5173, 0.0502, 0.3147], ["O", 0.1642, 0.1707, 0.9337], ["O", 0.2895, 0.6328, 0.2644], ["O", 0.9162, 0.7402, 0.9888], ["O", 0.8112, 0.4089, 0.1525], ["O", 0.6803, 0.1429, 0.3928], ["Al", 0.8762, 0.4411, 0.4542], ["O", 0.8212, 0.3894, 0.5974], ["O", 0.656, 0.5955, 0.5525], ["B", 0.1347, 0.9531, 0.6767], ["Al", 0.6836, 0.8765, 0.4668], ["O", 0.7355, 0.7481, 0.4486], ["O", 0.5188, 0.4045, 0.9918], ["O", 0.3688, 0.1389, 0.9128], ["O", 0.809, 0.5649, 0.4233], ["Al", 0.744, 0.1713, 0.1016], ["Al", 0.902, 0.3206, 0.2266], ["O", 0.4625, 0.0777, 0.1207], ["B", 0.8993, 0.6767, 0.0881], ["B", 0.3376, 0.5277, 0.2771], ["O", 0.7212, 0.7897, 0.7327], ["O", 0.2725, 0.2878, 0.8199], ["O", 0.6454, 0.3374, 0.2664], ["O", 0.0294, 0.11, 0.0676], ["B", 0.777, 0.6923, 0.7526], ["O", 0.5682, 0.7972, 0.8744], ["B", 0.052, 0.4943, 0.7287], ["O", 0.1803, 0.859, 0.7297], ["B", 0.9739, 0.9582, 0.8176], ["B", 0.7713, 0.5107, 0.0799], ["O", 0.0275, 0.8678, 0.8767], ["B", 0.5274, 0.0743, 0.2021], ["B", 0.1246, 0.3642, 0.253], ["O", 0.304, 0.4649, 0.3705], ["O", 0.6586, 0.3338, 0.5156], ["B", 0.736, 0.6389, 0.4723], ["O", 0.3187, 0.6309, 0.7164], ["Al", 0.6078, 0.008, 0.6356], ["Al", 0.3718, 0.041, 0.0222], ["O", 0.4288, 0.2901, 0.6793], ["B", 0.9814, 0.0573, 0.3716], ["O", 0.7876, 0.4776, 0.9683], ["B", 0.6856, 0.3846, 0.1677], ["O", 0.1943, 0.1523, 0.468], ["O", 0.4692, 0.6353, 0.0217], ["O", 0.1432, 0.7605, 0.2253], ["O", 0.5547, 0.8953, 0.5562], ["B", 0.0583, 0.7624, 0.1572], ["O", 0.2277, 0.043, 0.0744], ["O", 0.1042, 0.4757, 0.2597], ["B", 0.4615, 0.8297, 0.9191], ["O", 0.305, 0.5743, 0.9427], ["O", 0.0047, 0.7692, 0.7192], ["O", 0.49, 0.7171, 0.5503], ["O", 0.7938, 0.4565, 0.7781], ["B", 0.2723, 0.1953, 0.8892], ["O", 0.2197, 0.3137, 0.2952], ["O", 0.0588, 0.5911, 0.6643], ["O", 0.5396, 0.1319, 0.6296], ["Al", 0.304, 0.7673, 0.7655], ["O", 0.3361, 0.4522, 0.7474], ["O", 0.7315, 0.9952, 0.5377], ["B", 0.6003, 0.3262, 0.9839], ["O", 0.8631, 0.6543, 0.6761], ["O", 0.8695, 0.1868, 0.1771], ["O", 0.7629, 0.1497, 0.7922], ["O", 0.7783, 0.103, 0.9858], ["B", 0.7804, 0.5235, 0.8672], ["O", 0.8452, 0.3324, 0.3673], ["B", 0.0933, 0.7867, 0.7864], ["B", 0.2887, 0.1971, 0.5035], ["O", 0.6487, 0.495, 0.1281], ["O", 0.0354, 0.9992, 0.7265], ["O", 0.873, 0.0794, 0.4129], ["O", 0.1864, 0.9903, 0.5826]]}, "run_times": ["r²SCAN and HSE06 on the channel's crystal in our DFT code (4 atoms): 11 s on 16 vCPUs (Intel Xeon).", "melt, quench and vibrations of the glass with PET-MAD, 6 runs (125 atoms): 2,141 to 2,921 s each on 4 vCPUs (AMD EPYC).", "r²SCAN relaxation of the glass in our DFT code, 6 runs (125 atoms): 354 to 1,582 s each on 16 vCPUs (AMD EPYC, Intel Xeon).", "levels of the glass in our DFT code, once with HSE06 and twice with dielectric-dependent PBE0, 6 runs (125 atoms): 179 to 398 s each on 16 vCPUs (AMD EPYC, Intel Xeon).", "melt and quench of the insulator on the channel with PET-MAD, 10 runs (312 atoms): 1,239 to 1,897 s each on 16 vCPUs (AMD EPYC).", "r²SCAN relaxation of the stack in our DFT code, 10 runs (402 atoms): 391 to 921 s each on 16 vCPUs (AMD EPYC)."]}